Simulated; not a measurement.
{"formula": "ScB2", "space_group": "P6/mmm", "property": "relaxed structure and ground state", "method": {"name": "rVV10", "program": "VASP 6.6.1", "in_general": "The crystal is relaxed with density functional theory in VASP, a plane-wave PAW code, using rVV10, a nonlocal van der Waals functional, with spin. DFT starts from a learned potential's guess (PET-MAD or PET-OMat) where that lies near the starting structure, and from the starting structure too where the guess goes far. A few collinear magnetic orders are tried wherever a moment survives, and the relaxation keeps the starting symmetry unless such an order lowers it. All this is at 0 K, for perfectly ordered crystals, without zero-point energy, spin–orbit coupling or a Hubbard U. VASP gives the energies, forces and stresses, and our own optimiser moves the atoms and the cell, with the stress corrected for the finite cutoff."}, "structure": {"cell": {"a": 3.143, "c": 3.536}, "sites": [["Sc", "1a", 0, 0, 0], ["B", "2d", "1/3", "2/3", 0.5]], "relaxed_in": "rVV10", "starting_structure": "a measured one from the Crystallography Open Database", "before_relaxation": {"space_group": "P6/mmm", "cell": {"a": 3.15, "c": 3.52}, "sites": [["Sc", "1a", 0, 0, 0], ["B", "2d", "1/3", "2/3", 0.5]]}}, "values": {"volume_Å3_per_atom": 10.08, "density_g_per_cm3": 3.66, "formation_energy_eV_per_atom": -0.801, "band_gap_eV": 0.0, "magnetic_order": "none"}, "measured": ["Measured at an unlisted temperature: a = 3.150 Å and c = 3.520 Å (Inorganic Materials (USSR) 3, 1304, 1967; COD 1510831). The relaxed volume is the same."], "notes_on_the_results": {"notes": ["Relaxed ScB₂: space group P6/mmm, 3 atoms in the primitive cell, 10.08 Å³ per atom, 3.66 g/cm³", "Neighbours: Sc has 12 B at 2.53 Å and 8 Sc (6 at 3.14 and 2 at 3.54 Å). B has 3 B at 1.81 Å and 6 Sc at 2.53 Å.", "Formation energy: −0.801 eV per atom, from hcp Sc (space group P6_3/mmc) and α-rhombohedral B (space group R-3m).", "Magnetism: no moments. No lower state came from starting with parallel spins.", "Band gap (rVV10): none, so it is a metal. The density of states at the Fermi level, averaged over about 0.1 eV, is 0.32 per eV per atom."]}, "run_times": {"this_calculation": ["VASP, rVV10 single point, 3 runs (3 atoms, light settings): from 12 s (900 k-points) to 16 s (900 k-points, spin-polarised) on 16 vCPUs, summing to 42 s.", "The learned potential PET-OMat, finite-difference Hessian to precondition DFT's relaxation, 2 runs (3 atoms): 9 to 11 s each on 4 vCPUs (AMD EPYC).", "VASP, rVV10 relaxation, 2 runs (3 atoms): 62 s (900 k-points, 4 steps) and 81 s (4,335 k-points, 3 steps) on 16 vCPUs.", "VASP, rVV10 single point with band energies (3 atoms, 1,617 k-points, bands at 288 k-points): 27 s on 16 vCPUs (AMD EPYC).", "Together these used 58 vCPU-minutes."]}}